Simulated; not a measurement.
{"formula": "Na2NpHfN4", "space_group": "P2/m", "property": "effective masses", "method": {"name": "r²SCAN without spin–orbit coupling or phonons, as the bare bands' conductivity masses, averaged over each edge's carriers at 300 K", "program": "The DFT code and BoltzTraP2 26.3.1", "known_error": "We have no test on magnets or on bands as narrow as its electrons', whose masses depend strongly on the functional, and whose real carriers often hop as small polarons."}, "notes": ["A carrier's mass is the harmonic mean over directions.", "The distance to the next band is the least at one k-point, among the states within 0.1 eV of the edge.", "The moments are held in their order, which a real crystal may have lost at 300 K. Another order, even of nearly the same energy, can halve or double a heavy mass.", "In reality an actinide's 5f bands are much changed by spin–orbit coupling and by correlation, which are left out, so the figures for any edge that is made of them are only a rough guide.", "The remaining notes are on the crystal's structure and ground state.", "A partly filled 5f shell has several states in r²SCAN, and a calculation can end in one that is up to 0.1 eV per atom above the lowest, with another gap and another ranking of the magnetic orders.", "The ground state's moments on neptunium are the spins alone, without the orbital moments that spin–orbit coupling brings. The real moments on neptunium, and their order, may be quite different, or they may vanish.", "r²SCAN puts the filled 5f levels of neptunium too high and the empty ones too low, so the real gap may be much wider than r²SCAN's.", "With spin–orbit coupling a gap in r²SCAN is usually too narrow, so it needn't be nearer the real one than the gap without.", "r²SCAN can choose the wrong magnetic order, or give one to a crystal that really has none."], "structure": {"cell": {"a": 5.671, "b": 3.391, "c": 5.925, "beta": 107.97}, "sites": [["Na", "1a", 0, 0, 0], ["Na", "1e", 0.5, 0.5, 0], ["Np", "1f", 0, 0.5, 0.5], ["Hf", "1g", 0.5, 0, 0.5], ["N", "2m", 0.2252, 0, 0.6902], ["N", "2n", 0.262, 0.5, 0.3136]], "relaxed_in": "r²SCAN", "starting_structure": "a calculated one from the Alexandria database"}, "values": {"electron_mass_mₑ": 3.7, "electron_masses_by_direction_mₑ": {"along b": 1.6, "at 7° from the normal to the bc plane": 6.2, "at 7° from c": 29}, "electron_density_of_states_mass_mₑ": 9.4, "effective_density_of_conduction_states_at_300_K_per_cm3": 7.2e+20, "distance_to_the_next_conduction_band_of_its_spin_eV": 0.0, "hole_mass_mₑ": 2.4, "hole_masses_by_direction_mₑ": {"at 15° from [10−1]": 1.4, "at 12° from [101]": 3.3, "along b": 4.2}, "hole_density_of_states_mass_mₑ": 3.5, "effective_density_of_valence_states_at_300_K_per_cm3": 1.7e+20, "distance_to_the_next_valence_band_of_its_spin_eV": 0.02}, "ground_state": {"method": "r²SCAN", "program": "dft", "energy_above_hull_meV_per_atom": 0, "magnetic_order": "antiferromagnetic"}, "notes_on_the_results": {"notes": ["The magnetic cell is twice as large as the crystal's primitive cell. That folds the bands, so the next band can be the same one, brought from another wavevector."]}, "run_times": {"this_property": ["r²SCAN single point with band energies, 6 runs (16 atoms, 192 k-points, spin-polarised): from 14 s (bands at 1 k-point) to 83 s (bands at 320 k-points) on 16 vCPUs, summing to 5.6 min.", "BoltzTraP2, band interpolation and Boltzmann transport (16 atoms, 14 bands, 569 irreducible k-points): 8 s on 4 vCPUs (AMD EPYC).", "Together these used 90 vCPU-minutes."]}}